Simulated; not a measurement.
{"material": "Cr(110) on Ti-ended Ti₅Si₃(10−11) (Mn₅Si₃ structure)", "family": "metal films on silicides and a germanide", "design": {"metal": "Cr(110)", "substrate": "Ti5Si3(10-11):Ti"}, "interface": "Cr(110) on Ti-ended Ti₅Si₃(10−11) (Mn₅Si₃ structure)", "metal_structure": "bcc", "model": "A clean film on a clean face, at 0 K. It is strained to a common cell with at least six of its atoms to a layer, and never to a smaller one or a multiple of that, even where the two lattices match, so it usually meets the face at many different sites. The work of adhesion is the work to part them, or twice the metal's surface energy if that is less. The contact angle follows from it by the Young–Dupré equation.", "method": "r²SCAN+rVV10 with PAW at 450 eV, in our DFT code. The learned potential PET-MAD searched for the face's reconstruction and the film's placing, and DFT relaxed the lowest that it found, with the ceramic's lower half held and the film's outer layers rigid. There is no dipole correction. Each material's crystal and surface energy, and an insulator's band edges, were calculated once beforehand, and aren't among this design's timed runs.", "check_against_measurements": {"summary": "No measurement of wetting was found for these crystals, so the values are unchecked. On insulating oxides and halides, the same method's changes were 0.73 J/m² off, against 0.84 for predicting none.", "properties": {}}, "warnings": ["This face's ending names its highest atoms, or an ionic crystal's highest cation, which needn't make up its whole outer plane.", "This method makes chromium far too magnetic, with 2.4 to 2.8 μB inside test films and a lattice constant of 2.945 Å in our DFT code, and 2.7 μB and 2.950 Å for the crystal in VASP, against a measured 0.62 μB and 2.884 Å (as quoted by Harris-Lee et al. 2021, arXiv:2103.02532). Held nonmagnetic, in cells of other strains, its surface energy was a quarter higher, and its work to part about 0.1 J/m² higher on three oxides and 1.0 higher on one nitride. So its values needn't be real chromium's.", "The pair was screened for reactions by a potential with no spin, which can miss this metal's."], "caution": "Some of these results are doubtful; see the notes after them.", "work_of_adhesion_J_per_m2": 3.62, "work_to_part_J_per_m2": 3.62, "work_to_part_before_sides_relax_J_per_m2": 3.99, "work_to_part_by_PET_MAD_J_per_m2": 4.29, "given_back_as_sides_relax_J_per_m2": {"film": 0.15, "ceramic": 0.22}, "contact_angle_degrees": 81, "metal_surface_energy_J_per_m2": 3.13, "ceramic_surface_energy_mean_of_both_faces_J_per_m2": 2.6, "first_layer_above_highest_ceramic_atom_angstrom": 1.87, "first_layer_to_nearest_ceramic_atom": {"Cr–Ti": {"least_angstrom": 2.29, "mean_angstrom": 2.72, "film_atoms": 20, "film_atoms_near_the_least": 7, "near_means_within_angstrom": 0.35}, "Cr–Si": {"least_angstrom": 2.43, "mean_angstrom": 3.01, "film_atoms": 20, "film_atoms_near_the_least": 10, "near_means_within_angstrom": 0.35}}, "in_the_top_angstrom_of_a_cell_of_the_bare_face": "5 Ti and 2 Si", "area_angstrom2": 122.1, "film_principal_strains": [0.0447, -0.0475], "angle_as_laid_between_film_shortest_in_plane_bond_and_face_shortest_repeat_degrees": 50.8, "k_mesh": [3, 2, 1], "crystals": ["Ti₅Si₃ is indexed in P63/mcm, with a = 7.432 Å, c = 5.100 Å, as DFT relaxed it. It started from the Crystallography Open Database's entry 1541130, which PET-MAD relaxed first."], "structure_relaxed_by_PET_MAD": {"cell_angstrom": [[5.95, 6.771, 0.0], [-12.077, 6.771, 0.0], [0.0, 0.0, 29.646]], "elements": ["Ti", "Ti", "Ti", "Ti", "Si", "Si", "Ti", "Ti", "Ti", "Ti", "Si", "Si", "Ti", "Ti", "Si", "Si", "Ti", "Ti", "Ti", "Ti", "Si", "Si", "Ti", "Ti", "Ti", "Ti", "Si", "Si", "Ti", "Ti", "Si", "Si", "Ti", "Ti", "Ti", "Ti", "Si", "Si", "Ti", "Ti", "Ti", "Ti", "Si", "Si", "Ti", "Ti", "Si", "Si", "Ti", "Ti", "Ti", "Ti", "Si", "Si", "Ti", "Ti", "Ti", "Ti", "Si", "Si", "Ti", "Ti", "Si", "Si", "Ti", "Ti", "Ti", "Ti", "Si", "Si", "Ti", "Ti", "Ti", "Ti", "Si", "Si", "Ti", "Ti", "Si", "Si", "Ti", "Ti", "Ti", "Ti", "Si", "Si", "Ti", "Ti", "Ti", "Ti", "Si", "Si", "Ti", "Ti", "Si", "Si", "Cr", "Cr", "Cr", "Cr", "Cr", "Cr", "Cr", "Cr", "Cr", "Cr", "Cr", "Cr", "Cr", "Cr", "Cr", "Cr", "Cr", "Cr", "Cr", "Cr", "Cr", "Cr", "Cr", "Cr", "Cr", "Cr", "Cr", "Cr", "Cr", "Cr", "Cr", "Cr", "Cr", "Cr", "Cr", "Cr", "Cr", "Cr", "Cr", "Cr", "Cr", "Cr", "Cr", "Cr", "Cr", "Cr", "Cr", "Cr", "Cr", "Cr", "Cr", "Cr", "Cr", "Cr", "Cr", "Cr", "Cr", "Cr", "Cr", "Cr", "Cr", "Cr", "Cr", "Cr", "Cr", "Cr", "Cr", "Cr", "Cr", "Cr", "Cr", "Cr", "Cr", "Cr", "Cr", "Cr", "Cr", "Cr", "Cr", "Cr"], "positions_angstrom": [[-6.833, 3.908, 16.425], [2.582, 4.399, 16.464], [-1.844, 3.77, 16.351], [-4.774, 10.858, 16.231], [-7.062, 6.447, 16.334], [2.497, 6.857, 16.215], [-4.454, 6.034, 16.214], [5.079, 6.397, 16.174], [-3.006, 8.699, 15.884], [0.541, 2.262, 15.899], [-10.357, 6.593, 16.151], [-1.88, 6.375, 15.916], [0.161, 8.064, 15.871], [-8.655, 8.496, 15.781], [-4.353, 3.487, 15.794], [-7.22, 10.602, 15.393], [-8.766, 5.2, 14.662], [0.333, 5.25, 15.006], [-2.677, 1.886, 14.649], [-5.815, 8.446, 15.106], [-1.374, 9.942, 14.092], [1.947, 3.358, 14.146], [-5.843, 5.427, 14.181], [3.37, 5.628, 14.114], [-2.817, 4.793, 13.852], [-5.774, 11.726, 13.71], [-0.694, 0.6, 13.79], [-3.929, 7.208, 13.847], [-1.28, 7.491, 13.6], [-10.22, 7.566, 13.633], [1.32, 7.179, 13.491], [-7.648, 7.22, 13.486], [-3.688, 9.609, 12.886], [-0.405, 2.914, 12.889], [-5.002, 2.86, 12.943], [-7.879, 9.673, 12.876], [-3.85, 12.119, 12.211], [-0.791, 5.33, 12.304], [-7.229, 4.93, 12.154], [1.807, 4.968, 12.15], [3.257, 7.638, 11.841], [-5.749, 7.604, 11.834], [-4.644, 5.16, 11.851], [4.399, 5.214, 11.795], [-2.728, 6.918, 11.528], [-11.685, 6.978, 11.491], [-1.345, 9.151, 11.484], [1.793, 2.419, 11.488], [-2.664, 3.892, 10.842], [-5.728, 10.663, 10.842], [0.312, 7.279, 10.842], [-8.702, 7.279, 10.842], [-1.046, 1.991, 10.234], [-4.109, 8.762, 10.234], [-2.729, 11.002, 10.189], [0.335, 4.232, 10.189], [-5.611, 3.558, 9.853], [-8.675, 10.329, 9.853], [-6.757, 5.976, 9.799], [2.257, 5.976, 9.799], [-4.151, 6.239, 9.484], [4.862, 6.239, 9.484], [-4.619, 12.629, 9.426], [-1.555, 5.858, 9.426], [2.596, 8.317, 8.8], [-6.418, 8.317, 8.8], [-1.872, 8.34, 8.846], [1.192, 1.57, 8.846], [-3.726, 3.977, 8.15], [-6.789, 10.748, 8.15], [-4.187, 10.36, 8.166], [-1.124, 3.589, 8.166], [-8.678, 6.296, 7.784], [0.336, 6.296, 7.784], [-1.553, 10.703, 7.892], [1.511, 3.932, 7.892], [-5.612, 5.69, 7.456], [3.402, 5.69, 7.456], [-1.098, 1.095, 7.441], [-4.162, 7.866, 7.441], [0.352, 9.311, 6.953], [-8.661, 9.311, 6.953], [-5.584, 12.683, 6.923], [-2.52, 5.912, 6.923], [1.961, 7.46, 6.247], [-7.053, 7.46, 6.247], [-2.552, 2.793, 6.05], [-5.615, 9.564, 6.05], [-2.42, 9.091, 6.084], [0.644, 2.32, 6.084], [-3.617, 11.328, 5.814], [-0.553, 4.557, 5.814], [-7.057, 4.899, 5.5], [1.957, 4.899, 5.5], [-4.392, 4.437, 5.65], [-7.456, 11.208, 5.65], [2.782, 13.779, 18.171], [-0.81, 11.878, 18.381], [-4.453, 9.606, 18.202], [-2.105, 14.437, 18.193], [-5.693, 12.396, 18.213], [-3.403, 16.923, 18.329], [-7.045, 15.194, 18.124], [-10.671, 13.002, 18.189], [-8.184, 17.931, 18.431], [0.31, 9.1, 18.195], [-0.839, 6.614, 18.123], [1.556, 11.306, 18.234], [-2.059, 9.328, 18.225], [0.375, 14.182, 18.129], [-3.125, 12.133, 18.002], [-6.975, 10.092, 17.907], [-4.608, 14.712, 18.155], [-8.258, 12.768, 18.303], [-5.824, 17.445, 18.135], [-9.432, 15.458, 17.891], [-1.461, 8.001, 20.123], [0.944, 12.793, 20.143], [-2.695, 10.746, 20.091], [-0.339, 15.483, 20.087], [-3.93, 13.435, 20.109], [-7.528, 11.381, 20.092], [-5.212, 16.1, 20.133], [-8.77, 14.114, 20.082], [-6.353, 18.828, 20.163], [2.093, 10.029, 20.119], [3.293, 12.456, 20.155], [-0.288, 10.369, 20.155], [-3.88, 8.38, 20.114], [-1.519, 13.144, 20.139], [-5.102, 11.068, 20.05], [-2.73, 15.78, 20.117], [-6.35, 13.745, 20.106], [-9.96, 11.718, 20.157], [-7.58, 16.416, 20.118], [-11.149, 14.456, 20.074], [2.676, 13.762, 22.064], [-0.912, 11.731, 22.064], [-4.499, 9.7, 22.064], [-2.137, 14.439, 22.064], [-5.725, 12.408, 22.064], [-3.362, 17.148, 22.064], [-6.95, 15.116, 22.064], [-10.538, 13.085, 22.064], [-8.176, 17.825, 22.064], [0.314, 9.023, 22.064], [-0.867, 6.653, 22.064], [1.495, 11.392, 22.064], [-2.093, 9.361, 22.064], [0.27, 14.101, 22.064], [-3.318, 12.07, 22.064], [-6.906, 10.038, 22.064], [-4.544, 14.778, 22.064], [-8.131, 12.747, 22.064], [-5.769, 17.486, 22.064], [-9.357, 15.455, 22.064], [-1.48, 8.007, 24.146], [0.882, 12.747, 24.146], [-2.705, 10.715, 24.146], [-0.343, 15.455, 24.146], [-3.931, 13.424, 24.146], [-7.518, 11.392, 24.146], [-5.156, 16.132, 24.146], [-8.744, 14.101, 24.146], [-6.382, 18.84, 24.146], [2.108, 10.038, 24.146], [3.289, 12.408, 24.146], [-0.299, 10.377, 24.146], [-3.886, 8.346, 24.146], [-1.524, 13.085, 24.146], [-5.112, 11.054, 24.146], [-2.75, 15.794, 24.146], [-6.337, 13.762, 24.146], [-9.925, 11.731, 24.146], [-7.563, 16.47, 24.146], [-11.151, 14.439, 24.146]]}, "structure_relaxed_by_DFT": {"cell_angstrom": [[5.95, 6.771, 0.0], [-12.077, 6.771, 0.0], [0.0, 0.0, 29.646]], "elements": ["Ti", "Ti", "Ti", "Ti", "Si", "Si", "Ti", "Ti", "Ti", "Ti", "Si", "Si", "Ti", "Ti", "Si", "Si", "Ti", "Ti", "Ti", "Ti", "Si", "Si", "Ti", "Ti", "Ti", "Ti", "Si", "Si", "Ti", "Ti", "Si", "Si", "Ti", "Ti", "Ti", "Ti", "Si", "Si", "Ti", "Ti", "Ti", "Ti", "Si", "Si", "Ti", "Ti", "Si", "Si", "Ti", "Ti", "Ti", "Ti", "Si", "Si", "Ti", "Ti", "Ti", "Ti", "Si", "Si", "Ti", "Ti", "Si", "Si", "Ti", "Ti", "Ti", "Ti", "Si", "Si", "Ti", "Ti", "Ti", "Ti", "Si", "Si", "Ti", "Ti", "Si", "Si", "Ti", "Ti", "Ti", "Ti", "Si", "Si", "Ti", "Ti", "Ti", "Ti", "Si", "Si", "Ti", "Ti", "Si", "Si", "Cr", "Cr", "Cr", "Cr", "Cr", "Cr", "Cr", "Cr", "Cr", "Cr", "Cr", "Cr", "Cr", "Cr", "Cr", "Cr", "Cr", "Cr", "Cr", "Cr", "Cr", "Cr", "Cr", "Cr", "Cr", "Cr", "Cr", "Cr", "Cr", "Cr", "Cr", "Cr", "Cr", "Cr", "Cr", "Cr", "Cr", "Cr", "Cr", "Cr", "Cr", "Cr", "Cr", "Cr", "Cr", "Cr", "Cr", "Cr", "Cr", "Cr", "Cr", "Cr", "Cr", "Cr", "Cr", "Cr", "Cr", "Cr", "Cr", "Cr", "Cr", "Cr", "Cr", "Cr", "Cr", "Cr", "Cr", "Cr", "Cr", "Cr", "Cr", "Cr", "Cr", "Cr", "Cr", "Cr", "Cr", "Cr", "Cr", "Cr"], "positions_angstrom": [[-6.737, 3.93, 16.419], [2.459, 4.298, 16.403], [-1.731, 3.805, 16.248], [-4.767, 10.843, 16.127], [-7.056, 6.463, 16.338], [2.388, 6.795, 16.159], [-4.425, 6.088, 16.215], [5.024, 6.363, 16.102], [-2.925, 8.754, 15.828], [0.461, 2.147, 15.792], [-10.41, 6.558, 16.136], [-1.842, 6.389, 15.902], [0.17, 8.145, 15.761], [-8.721, 8.466, 15.71], [-4.296, 3.562, 15.708], [-7.249, 10.574, 15.434], [-8.761, 5.204, 14.674], [0.31, 5.244, 14.873], [-2.71, 1.868, 14.624], [-5.796, 8.438, 15.167], [-1.352, 9.962, 14.091], [1.874, 3.314, 14.093], [-5.813, 5.433, 14.2], [3.336, 5.566, 14.121], [-2.798, 4.821, 13.833], [-5.798, 11.69, 13.715], [-0.734, 0.576, 13.761], [-3.912, 7.233, 13.859], [-1.275, 7.51, 13.568], [-10.242, 7.54, 13.608], [1.326, 7.186, 13.453], [-7.635, 7.231, 13.501], [-3.659, 9.61, 12.864], [-0.452, 2.903, 12.843], [-4.988, 2.866, 12.927], [-7.921, 9.666, 12.866], [-3.857, 12.107, 12.212], [-0.794, 5.335, 12.275], [-7.23, 4.943, 12.157], [1.803, 4.962, 12.137], [3.273, 7.624, 11.824], [-5.742, 7.607, 11.828], [-4.64, 5.166, 11.85], [4.393, 5.204, 11.794], [-2.732, 6.932, 11.516], [-11.7, 6.967, 11.48], [-1.327, 9.165, 11.491], [1.8, 2.415, 11.5], [-2.664, 3.892, 10.842], [-5.728, 10.663, 10.842], [0.312, 7.279, 10.842], [-8.702, 7.279, 10.842], [-1.046, 1.991, 10.234], [-4.109, 8.762, 10.234], [-2.729, 11.002, 10.189], [0.335, 4.232, 10.189], [-5.611, 3.558, 9.853], [-8.675, 10.329, 9.853], [-6.757, 5.976, 9.799], [2.257, 5.976, 9.799], [-4.151, 6.239, 9.484], [4.862, 6.239, 9.484], [-4.619, 12.629, 9.426], [-1.555, 5.858, 9.426], [2.596, 8.317, 8.8], [-6.418, 8.317, 8.8], [-1.872, 8.34, 8.846], [1.192, 1.57, 8.846], [-3.726, 3.977, 8.15], [-6.789, 10.748, 8.15], [-4.187, 10.36, 8.166], [-1.124, 3.589, 8.166], [-8.678, 6.296, 7.784], [0.336, 6.296, 7.784], [-1.553, 10.703, 7.892], [1.511, 3.932, 7.892], [-5.612, 5.69, 7.456], [3.402, 5.69, 7.456], [-1.098, 1.095, 7.441], [-4.162, 7.866, 7.441], [0.352, 9.311, 6.953], [-8.661, 9.311, 6.953], [-5.584, 12.683, 6.923], [-2.52, 5.912, 6.923], [1.961, 7.46, 6.247], [-7.053, 7.46, 6.247], [-2.552, 2.793, 6.05], [-5.615, 9.564, 6.05], [-2.42, 9.091, 6.084], [0.644, 2.32, 6.084], [-3.617, 11.328, 5.814], [-0.553, 4.557, 5.814], [-7.057, 4.899, 5.5], [1.957, 4.899, 5.5], [-4.392, 4.437, 5.65], [-7.456, 11.208, 5.65], [2.72, 13.737, 18.316], [-0.86, 11.839, 18.512], [-4.491, 9.572, 18.267], [-2.162, 14.417, 18.32], [-5.726, 12.374, 18.296], [-3.417, 16.985, 18.517], [-7.045, 15.096, 18.27], [-10.651, 12.973, 18.308], [-8.244, 17.838, 18.549], [0.286, 9.057, 18.332], [-0.866, 6.612, 18.231], [1.48, 11.322, 18.342], [-2.085, 9.342, 18.348], [0.292, 14.113, 18.28], [-3.242, 12.029, 18.117], [-6.97, 10.038, 18.013], [-4.612, 14.731, 18.236], [-8.238, 12.684, 18.369], [-5.844, 17.412, 18.241], [-9.451, 15.44, 17.99], [-1.487, 7.986, 20.415], [0.891, 12.754, 20.446], [-2.729, 10.698, 20.404], [-0.364, 15.442, 20.38], [-3.958, 13.385, 20.386], [-7.538, 11.351, 20.4], [-5.227, 16.07, 20.424], [-8.803, 14.072, 20.386], [-6.408, 18.818, 20.437], [2.069, 9.995, 20.437], [3.269, 12.401, 20.451], [-0.314, 10.36, 20.459], [-3.9, 8.321, 20.414], [-1.543, 13.084, 20.44], [-5.134, 11.018, 20.349], [-2.781, 15.74, 20.423], [-6.38, 13.729, 20.397], [-9.979, 11.684, 20.441], [-7.616, 16.42, 20.415], [-11.18, 14.411, 20.39], [2.648, 13.735, 22.517], [-0.94, 11.704, 22.517], [-4.528, 9.673, 22.517], [-2.165, 14.412, 22.517], [-5.753, 12.381, 22.517], [-3.391, 17.121, 22.517], [-6.978, 15.089, 22.517], [-10.566, 13.058, 22.517], [-8.204, 17.798, 22.517], [0.286, 8.996, 22.517], [-0.895, 6.626, 22.518], [1.467, 11.365, 22.518], [-2.121, 9.334, 22.518], [0.241, 14.074, 22.518], [-3.346, 12.042, 22.518], [-6.934, 10.011, 22.518], [-4.572, 14.751, 22.518], [-8.159, 12.72, 22.518], [-5.797, 17.459, 22.518], [-9.385, 15.428, 22.518], [-1.508, 7.98, 24.6], [0.854, 12.72, 24.6], [-2.734, 10.688, 24.6], [-0.372, 15.428, 24.6], [-3.959, 13.397, 24.6], [-7.547, 11.365, 24.6], [-5.185, 16.105, 24.6], [-8.772, 14.074, 24.6], [-6.41, 18.813, 24.6], [2.08, 10.011, 24.6], [3.261, 12.381, 24.6], [-0.327, 10.35, 24.6], [-3.915, 8.318, 24.6], [-1.552, 13.058, 24.6], [-5.14, 11.027, 24.6], [-2.778, 15.766, 24.6], [-6.366, 13.735, 24.6], [-9.953, 11.704, 24.6], [-7.591, 16.444, 24.6], [-11.179, 14.412, 24.6]]}, "notes_on_the_results": {"warnings": ["Some of the ceramic's atoms have moments in the joined cell, so its bare slab was relaxed with spin too, from those moments. That lowered it by 0.14 J/m², with moments that ended at up to 1.29 μB. The work to part allows for this, though only roughly, since the two cells' moments needn't be arranged alike. The ceramic's surface energy doesn't."]}, "run_times": ["search of a film's placings with PET-MAD (176 atoms): 171 s on 16 vCPUs (AMD EPYC).", "r²SCAN+rVV10 relaxation of a slab in our DFT code (176 atoms): 5,130 s on 60 vCPUs (Intel Xeon).", "r²SCAN+rVV10 relaxation of a slab in our DFT code, 6 runs (80 to 96 atoms): 45 to 2,377 s each on 16 vCPUs (AMD EPYC, Intel Xeon)."]}